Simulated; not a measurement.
{"formula": "La4NS3Cl3", "space_group": "P6_3mc", "property": "piezoelectric response", "method": {"name": "r²SCAN, from the Berry phases and stresses of strained cells, the Born charges and the vibrations at Γ, at 0 K", "program": "dft", "known_error": "In our tests of r²SCAN on three crystals like wurtzite, d₃₃ was 2 to 20% from the measured one, and a soft crystal's coefficients, or those whose electrons' and atoms' parts largely cancel, can be much further off."}, "notes": ["The coefficients are the independent ones of one domain, in Voigt's notation, with x along a and y in the plane of a and b. e is for a held strain, and d for a free crystal. Both change sign in the inverted crystal.", "The remaining notes are on the crystal's structure and ground state.", "The gap in r²SCAN is typically 20 to 30% too narrow, by our tests."], "structure": {"cell": {"a": 9.456, "c": 7.032}, "sites": [["La", "2b", "1/3", "2/3", 0], ["La", "6c", 0.2011, 0.7989, 0.4583], ["N", "2b", "1/3", "2/3", 0.3443], ["S", "6c", 0.4685, 0.5315, 0.7392], ["Cl", "6c", 0.1312, 0.8688, 0.0673]], "relaxed_in": "r²SCAN", "starting_structure": "a calculated one from the Materials Project"}, "values": {"largest_longitudinal_e_C_per_m2": 0.34, "largest_longitudinal_d_pC_per_N": 4.3, "largest_shear_d_pC_per_N": 8.2, "size_of_hydrostatic_d_pC_per_N": 0.4, "largest_longitudinal_g_mV_m_per_N": 25.3, "largest_thickness_coupling_k2_percent": 0.6, "largest_shear_thickness_coupling_k2_percent": 0.9, "largest_clamped_film_e31f_C_per_m2": 0.28, "largest_harvesting_figure_GPa": 0.56, "e_C_per_m2": {"e15": 0.15, "e31": 0.12, "e33": -0.34}, "d_pC_per_N": {"d15": 8.2, "d31": 1.9, "d33": -4.3}, "elastic_constants_GPa": {"C11": 91.9, "C12": 50.8, "C13": 35.8, "C33": 112, "C44": 18.1}}, "ground_state": {"method": "r²SCAN", "program": "dft", "energy_above_hull_meV_per_atom": 0, "magnetic_order": "none"}, "notes_on_the_results": {"notes": ["The longitudinal e is largest in size along c, at −0.34 C/m². Of that, −0.07 comes from the electrons with the atoms held, and −0.27 from the atoms' shifts, to which the vibration at 167 cm⁻¹ (64% Cl and 31% La, by kinetic energy) gives −0.57.", "A plate's most nearly longitudinal thickness vibration has a coupling k² of up to 0.6%, with the plate's normal along c. Along it, the static permittivity with the cell held is 18.8, and the stiffness against stretching is 112 GPa. A shear thickness vibration's k² is up to 0.9%, with the normal along any direction normal to c. Its motion is along (x, y, z) = (0.00, 0.00, 1.00) if the normal lies along x, with an e of 0.15 C/m² in size and a stiffness at zero field of 18.1 GPa. The static permittivity along that normal is 15.1.", "In a film that its substrate holds in the plane, the transverse coefficient e₃₁,f, which is the charge on its faces for a stretch in the plane, is up to 0.28 C/m² in size, with the film's normal along any direction 65° from c. With that normal, e₃₁,f is −0.28 C/m² for a stretch along (x, y, z) = (−0.42, 0.00, 0.91) if the normal lies between x and z, against −0.01 for one across that. Of the −0.28, −0.05 comes from the electrons with the atoms held, and −0.23 from the atoms' shifts, to which the vibration at 84 cm⁻¹ (52% La and 47% Cl, by kinetic energy) gives −0.35. The harvesting figure e₃₁,f²/ε is up to 0.56 GPa, with the normal along any direction 66° from c, where the film's relative permittivity is 15.7.", "In size, the largest longitudinal d is 4.3 pC/N, along c. The largest voltage coefficient g of a plate with electrodes on its faces, which is d over the free crystal's permittivity, both along its normal, is 25.3 mV m/N, along c. The largest shear coefficient of any cut is 8.2 pC/N in size, with the field along any direction normal to c, and the shear in a plane that contains the field. The hydrostatic coefficient, which is the polarisation that an equal pressure on all sides gives, is 0.4 pC/N in size. For a field along the polar axis, in whichever sense gives the larger result, the least of the three principal strain coefficients is −1.9 pC/N."]}, "run_times": {"this_property": ["r²SCAN DFPT Γ-point phonons, permittivity and Born charges with their ground state (22 atoms, 36 k-points, further k-points of its own for the field's response): 93 s on 16 vCPUs (AMD EPYC).", "r²SCAN single point with Berry-phase polarisation, 5 runs (22 atoms, 36 k-points): 28 to 51 s each on 4 vCPUs (AMD EPYC), summing to 3.2 min.", "Together these used 38 vCPU-minutes."]}}